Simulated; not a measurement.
{"material": "amorphous Sb₂₄Se₂₈Te₂₈S₂₀", "family": "infrared chalcogenide glasses", "design": {"base": "Se", "second": "Te", "second_percent": 28, "third": "S", "third_percent": 20, "fourth": "Sb", "fourth_percent": 24}, "nominal_atomic_percent": {"S": 20.0, "Sb": 24.0, "Se": 28.0, "Te": 28.0}, "method": "One cell of this glass. A learned potential (a NEP) made a melt of about 100 atoms at 1400 K. The DFT code then cooled it on r²SCAN+rVV10's own forces, from 1200 to 300 K at 14 K/ps under 0.3 GPa, at Γ, with large-core PAW datasets, a cutoff of 300 eV, a smearing of 0.15 eV, steps of 7 fs and a loose convergence of the electrons. It then relaxed the atoms and the volume at 0 K, with its usual datasets. One cell's values scatter about the glass's. The load was chosen to bring six trial glasses near their measured densities when a learned potential cooled them. So fast a quench leaves more disorder than a real glass has, and the composition may really crystallise or unmix. The DFT code calculated the cells in r²SCAN+rVV10 at Γ, without spin. A cell counts as relaxed if no force is over 0.15 eV/Å. A learned potential proposes how the ions follow a strain or a field, and directions in which it slides are pinned. That can leave one cell's modulus a fifth too high. The moduli are Voigt's averages, an upper bound. Neighbours are counted within 0.4 Å of the sum of their covalent radii but not across four-membered rings, and their means are over the atoms. The mean bond length averages each kind of bond's median. The formation energy is from the elements' crystals, in the same build and at the same cutoff but on their own k-meshes, with no correction. The electrons' responses are plain r²SCAN's. ε∞ and the Born charges are by perturbation theory, on a shifted 2×2×2 mesh. The spectrum is the DFT code's, of independent electrons on a 2×2×2 mesh, with the empty bands raised by HSE06's shift. Tauc's line is fitted where α is 100,000 to 400,000 per cm. The index is at 1550 nm, from that spectrum alone. The index leaves out the defects' absorption, below the Tauc gap or under 0.25 eV in r²SCAN. From that cut up to the foot of the range of Tauc's fit, or to 0.2 eV above the cut if that is higher, ε₂ is capped by a curve of Tauc's form, (1 − cut/E)², which is scaled to meet the spectrum there, so that ε₂ falls to zero with no step. That shape is a choice. The cut, and the share of ε₂ that the cap keeps, are the whole glass's. A nearly gapless cell's index can be a fifth from the others'. In plain r²SCAN this cell's gap is 1.01 eV at Γ, but 0.93 eV on the spectrum's mesh, so a gap at Γ overstates its band gap.", "check_against_measurements": "None of these values has been checked against measurements.", "atoms_in_the_cell": {"S": 20, "Sb": 24, "Se": 28, "Te": 28}, "density_g_per_cm3": 4.843, "youngs_modulus_gpa": null, "mean_coordination": 2.3, "mean_bond_length_angstrom": 2.592, "formation_energy_ev_per_atom": -0.068, "static_dielectric_constant": 21.829, "refractive_index": 3.197, "tauc_gap_ev": 1.133, "bulk_modulus_gpa": null, "shear_modulus_gpa": null, "electronic_dielectric_constant": 10.121, "hse06_gap_between_levels_at_gamma_ev": 1.428, "failures": [], "structure_relaxed_by_dft": {"cubic_cell_side_angstrom": 14.743, "positions_angstrom": {"S": [[1.406, 5.567, 11.936], [0.416, 1.934, 2.075], [12.814, 6.585, 11.242], [8.303, 9.667, 14.332], [11.08, 7.3, 8.155], [13.714, 7.983, 10.072], [2.97, 11.383, 8.063], [3.586, 3.458, 1.019], [3.335, 0.17, 8.496], [0.622, 11.096, 5.328], [6.924, 2.942, 13.886], [8.424, 3.89, 11.047], [12.158, 0.405, 2.505], [11.573, 11.329, 13.704], [8.356, 7.508, 6.056], [13.778, 4.078, 4.911], [3.326, 3.079, 10.239], [14.45, 0.59, 5.469], [11.062, 9.771, 5.338], [10.14, 4.128, 5.86]], "Sb": [[8.769, 7.935, 8.598], [9.431, 3.971, 8.499], [4.418, 10.347, 1.462], [1.459, 1.292, 9.632], [1.197, 8.713, 10.967], [5.045, 2.589, 8.291], [7.834, 4.398, 5.213], [9.334, 11.123, 12.619], [0.93, 2.553, 4.38], [4.605, 3.365, 4.317], [4.257, 10.344, 6.23], [2.107, 13.397, 6.896], [12.295, 14.564, 7.562], [13.248, 13.666, 4.092], [6.25, 13.107, 3.811], [10.757, 7.258, 5.689], [2.627, 1.158, 1.36], [8.109, 1.724, 12.097], [8.342, 7.653, 12.956], [2.53, 5.417, 9.786], [14.074, 4.456, 11.005], [8.704, 10.608, 5.497], [14.74, 10.612, 2.979], [0.655, 10.786, 13.995]], "Se": [[8.942, 10.674, 8.259], [0.183, 11.084, 11.446], [1.973, 9.359, 1.897], [6.167, 8.136, 11.563], [6.012, 12.321, 6.301], [1.956, 0.096, 11.91], [9.553, 13.06, 5.242], [5.596, 8.908, 7.963], [11.683, 3.038, 9.595], [6.187, 6.825, 1.502], [9.02, 13.296, 14.409], [0.282, 4.812, 8.63], [8.078, 3.936, 2.654], [3.02, 12.036, 13.821], [1.231, 8.287, 13.504], [5.891, 0.894, 10.938], [3.745, 0.953, 3.82], [12.931, 2.321, 7.73], [2.847, 4.589, 2.767], [3.366, 3.799, 6.572], [11.176, 14.59, 9.951], [1.862, 6.815, 4.733], [11.612, 12.288, 10.455], [7.669, 11.217, 2.612], [11.08, 1.714, 3.982], [0.331, 13.088, 2.319], [3.876, 12.248, 3.161], [9.994, 8.709, 11.251]], "Te": [[6.199, 1.263, 0.78], [6.487, 13.593, 14.276], [1.911, 7.892, 7.099], [14.69, 13.324, 8.701], [8.823, 1.421, 2.612], [3.948, 7.176, 0.105], [13.21, 0.701, 12.89], [6.178, 11.467, 11.276], [5.548, 8.466, 3.356], [14.244, 6.22, 3.89], [4.928, 6.134, 12.516], [0.944, 1.917, 13.371], [9.714, 7.059, 2.149], [11.293, 2.077, 14.259], [11.503, 10.997, 8.265], [11.598, 5.005, 2.292], [6.986, 1.666, 5.882], [14.343, 9.397, 6.72], [11.583, 9.079, 2.168], [12.225, 9.064, 14.207], [4.866, 6.578, 6.953], [6.98, 13.667, 9.774], [9.622, 12.948, 2.476], [8.847, 1.237, 7.904], [13.029, 5.661, 0.054], [3.386, 11.597, 11.287], [6.26, 5.2, 8.977], [11.061, 4.568, 13.102]]}}, "notes_on_the_results": {"why_null": "Values of youngs_modulus_gpa, bulk_modulus_gpa and shear_modulus_gpa that aren't known to be sound are left out."}, "run_times": ["melt and quench on a learned NEP in LAMMPS, and an anneal on PET-MAD-S 1.6, of which only 4 hot melts are used here, 6 runs (100 atoms): 742 to 1,249 s each on 4 vCPUs (AMD EPYC, Intel Xeon).", "r²SCAN+rVV10 dynamics in the DFT code, for one of a quench's four stages, 16 runs (100 atoms): 267 to 467 s each on one H100.", "r²SCAN+rVV10 relaxation, 4 runs (100 atoms): 127 to 464 s each on 8 vCPUs (AMD EPYC, Intel Xeon).", "r²SCAN optical spectrum and HSE06 levels in the DFT code, 4 runs (100 atoms): 135 to 354 s each on 16 vCPUs (AMD EPYC, Intel Xeon).", "r²SCAN+rVV10 elastic constants in the DFT code, with the ions' moves proposed by the learned potential PET-MAD-S 1.6, 4 runs (100 atoms): 178 to 267 s each on 16 vCPUs (AMD EPYC, Intel Xeon).", "r²SCAN response to a field in the DFT code, 3 runs (100 atoms): 24 to 26 s each on one H100.", "r²SCAN+rVV10 force constants in the DFT code, along moves proposed by the learned potential PET-MAD-S 1.6, 3 runs (100 atoms): 162 to 184 s each on 16 vCPUs (AMD EPYC)."]}